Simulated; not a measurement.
{"formula": "KFeRhS3", "space_group": "P2_1/m", "property": "relaxed structure and formation energy", "method": {"name": "r²SCAN", "program": "dft", "known_error": "On compounds other than oxides and halides in our tests, it missed measured formation enthalpies by 0.06 eV per atom and volumes by 1.6% on average. Its competing phases and elements may have used any of our builds. Put on one zero, their energies agreed within 0.13 meV per atom in nine of ten, but about one magnetic run in fifty ended in another state."}, "notes": ["A learned potential took the relaxation's first steps, and DFT finished it. No distortion of lower symmetry was looked for, except any that an order of spins or orbitals brings, so the crystal may be unstable against one.", "The hull is built from a list of measured and predicted phases of these elements, in the same method. Most of those were relaxed by a learned potential and then loosely by DFT, which in a few left the potential's cell as it was.", "In our tests the cohesive energies of 22 transition metals missed by 0.4 eV per atom on average, and a compound carries its elements' errors in proportion.", "A label such as S1 counts that element's sites, in the structure's order.", "Our list of phases has no other structure of this formula, so none was compared.", "Its gap is called direct or indirect in the zone of the magnetic cell, which is twice as large as the crystal's primitive cell and folds its bands.", "r²SCAN's large moments can open a gap in a chalcogenide or pnictide of Fe, Co or Ni that is really a metal, as FeSe is, though a real gap may also be over twice as wide.", "r²SCAN can choose the wrong magnetic order, or give one to a crystal that really has none."], "caution": "Some of these results are doubtful; see the notes after them.", "values": {"formation_energy_eV_per_atom": -0.85, "energy_above_hull_meV_per_atom": 35, "cohesive_energy_eV_per_atom": 4.15, "band_gap_eV": 0.52, "gap_is_direct": false, "least_direct_gap_eV": 0.62, "density_g_per_cm3": 3.94, "volume_Å3_per_atom": 20.66, "magnetic_order": "antiferromagnetic", "kind_of_order_is_decided_in_this_method": true, "net_moment_μB_per_formula_unit": 0.0, "dimensions_of_bonding": 3, "is_polar": false, "nearest_neighbours_Å": {"Fe–S": 2.26, "Rh–S": 2.36, "K–S": 3.15}, "neighbours": {"K": "7 S at 3.15 to 3.35 Å", "Fe": "4 S (1 at 2.26, 2 at 2.27 and 1 at 2.40 Å), 2 Fe at 2.60 Å and 2 Rh at 2.97 Å [FeS₄ tetrahedron]", "Rh": "6 S at 2.36 to 2.51 Å and 2 Fe at 2.97 Å [RhS₆ octahedron, angles 81 to 100°]", "S1": "1 Fe at 2.26 Å, 2 Rh at 2.46 Å and 3 K (2 at 3.22 and 1 at 3.27 Å)", "S2": "3 Rh (1 at 2.36 and 2 at 2.39 Å) and 2 K at 3.15 Å", "S3": "3 Fe (2 at 2.27 and 1 at 2.40 Å), 1 Rh at 2.51 Å and 2 K at 3.35 Å"}, "shortest_distances_of_other_pairs_Å": {"Rh–Rh": 3.54, "K–K": 3.67, "K–Fe": 3.8, "K–Rh": 3.99}, "lowest_mixture_of_other_formulas": [{"formula": "KFeS2", "space_group": "C2/c", "share_of_atoms": 0.667, "formation_energy_eV_per_atom": -1.042, "structure_is_from": "the Materials Project"}, {"formula": "Rh17S15", "space_group": "Pm-3m", "share_of_atoms": 0.232, "formation_energy_eV_per_atom": -0.553, "structure_is_from": "the Materials Project"}, {"formula": "Rh3S4", "space_group": "C2/m", "share_of_atoms": 0.101, "formation_energy_eV_per_atom": -0.619, "structure_is_from": "the Materials Project"}], "energy_above_that_mixture_meV_per_atom": 35}, "structure": {"cell": {"a": 8.055, "b": 3.668, "c": 9.109, "beta": 112.89}, "sites": [["K", "2e", 0.2241, 0.25, 0.2419], ["Fe", "2e", 0.0917, 0.25, 0.5999], ["Rh", "2e", 0.67, 0.25, 0.1509], ["S", "2e", 0.132, 0.25, 0.8593], ["S", "2e", 0.5293, 0.25, 0.8704], ["S", "2e", 0.7722, 0.25, 0.4491]], "relaxed_in": "r²SCAN", "before_relaxation": {"source": "a calculated one from the Alexandria database", "space_group": "P2_1/m", "cell": {"a": 8.122, "b": 3.633, "c": 9.046, "beta": 113.29}, "sites": [["K", "2e", 0.2318, 0.25, 0.2504], ["Fe", "2e", 0.0884, 0.25, 0.6109], ["Rh", "2e", 0.6813, 0.25, 0.1489], ["S", "2e", 0.1271, 0.25, 0.8651], ["S", "2e", 0.5179, 0.25, 0.8625], ["S", "2e", 0.8018, 0.25, 0.4573]]}}, "notes_on_the_results": {"notes": ["Through its 4 S, Fe shares edges with 2 Fe and 2 Rh, and corners with 2 Fe (Fe–S–Fe 108°) and 1 Rh. Through its 6 S, Rh shares edges with 2 Fe and 4 Rh, and a corner with 1 Fe. That count leaves out K.", "The formation energy is relative to bcc K, ferromagnetic bcc Fe, fcc Rh and orthorhombic S₈.", "In its magnetic order, a distortion strains the crystal by up to 1.5% and shifts atoms by up to 0.10 Å, which is averaged out in the structure that is given."]}, "run_times": {"relaxation_and_ground_state": ["The learned potential PET-OMat, first guess at the structure, which DFT may not use (12 atoms): 7 s on 4 vCPUs (AMD EPYC).", "r²SCAN single point, 2 runs (12 atoms): 15 s (120 k-points, light settings) and 19 s (40 k-points, spin-polarised) on 4 vCPUs (Intel Xeon).", "r²SCAN single point, 17 runs (spin-polarised): from 7 s (12 atoms, 144 k-points, light settings) to 1.8 min (48 atoms, 48 k-points) on 16 vCPUs, summing to 8.8 min.", "r²SCAN relaxation, 3 runs (spin-polarised): from 28 s (12 atoms, 168 k-points, 7 steps) to 89 s (48 atoms, 24 k-points, 8 steps) on 16 vCPUs (Intel Xeon), summing to 2.8 min.", "r²SCAN single point with band energies, 3 runs (24 atoms, 96 k-points, spin-polarised): from 85 s (bands at 30 k-points) to 1.9 min (bands at 156 k-points) on 16 vCPUs (Intel Xeon), summing to 4.8 min.", "Together these used 4.4 vCPU-hours."]}}